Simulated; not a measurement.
{"formula": "CrRu3", "space_group": "Pmm2", "property": "Bader charges", "method": {"name": "r²SCAN, with Bader's analysis of the density", "program": "our DFT code", "known_error": "In our tests on over 100 crystals, our DFT code's and VASP's mean charges of an element differed by 0.01 e in the median, and by about 0.3 e at most, in perchlorates, where our DFT code's match a calculation with all the electrons."}, "notes": ["Sites are numbered by element in the order of the structure's list, and are given only where an element's atoms differ by 0.05 e or more.", "A Bader charge is not an oxidation state: in a salt it's usually smaller, and in an alloy it also counts how the atoms share the space.", "Our own script averages the atoms' charges, and gives any maximum of the density on a bond between two like atoms of a non-metal or metalloid to those atoms.", "Electrons between the atoms, as in an electride, count as an atom's unless the density has a maximum there.", "The remaining notes are on the crystal's structure and ground state.", "r²SCAN puts the magnetic metals Cr, Fe and Co too low in energy beside many of their compounds, so one that has been made can seem unstable, most of all where that element is among its competing phases.", "r²SCAN can give a metal moments that are too large, or that the real one lacks, and can choose the wrong order."], "caution": "The crystal's structure or ground state is in some doubt; see the notes after the results.", "structure": {"cell": {"a": 2.71, "b": 4.258, "c": 4.625}, "sites": [["Cr", "1a", 0, 0, 0], ["Ru", "1b", 0, 0.5, 0.3343], ["Ru", "1c", 0.5, 0, 0.4985], ["Ru", "1d", 0.5, 0.5, 0.8483]], "relaxed_in": "r²SCAN", "starting_structure": "a calculated one from the Alexandria database"}, "values": {"mean_charges_e": {"Cr": 0.8, "Ru": -0.27}, "charges_of_unlike_sites_e": {"Ru1": -0.17, "Ru2": -0.29, "Ru3": -0.34}, "mean_basin_volumes_Å3": {"Cr": 9.8, "Ru": 14.5}}, "ground_state": {"method": "r²SCAN", "program": "our DFT code", "energy_above_hull_meV_per_atom": 47, "magnetic_order": "antiferromagnetic"}, "notes_on_the_results": {"notes": ["The remaining notes are on the crystal's structure and ground state.", "Another structure of this formula, one built by analogy with a form of MnRu₃, in space group P6_3/mmc, lies 6 meV per atom below the crystal."]}, "run_times": {"this_property": ["Our DFT code, r²SCAN single point with Bader charges (8 atoms, 864 k-points, spin-polarised): 48 s on 16 vCPUs (Intel Xeon)."]}}